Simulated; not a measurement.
{"formula": "Ba3MgSb2O9", "space_group": "P-3m1", "property": "effective masses", "method": {"name": "r²SCAN without spin–orbit coupling or phonons, as the bare bands' conductivity masses, averaged over each edge's carriers at 300 K", "program": "The DFT code and BoltzTraP2 26.3.1", "known_error": "In our tests against HSE06 with spin–orbit coupling, r²SCAN's mean masses were 8% off for the electrons of 12 semiconductors and 13% off for the holes of nine, which were mostly too light."}, "notes": ["A carrier's mass is the harmonic mean over directions.", "The distance to the next band is the least at one k-point, among the states within 0.1 eV of the edge.", "The remaining notes are on the crystal's structure and ground state.", "The gap in r²SCAN is typically 20 to 30% too narrow, by our tests."], "structure": {"cell": {"a": 5.775, "c": 7.094}, "sites": [["Ba", "1a", 0, 0, 0], ["Ba", "2d", "1/3", "2/3", 0.3423], ["Mg", "1b", 0, 0, 0.5], ["Sb", "2d", "1/3", "2/3", 0.8265], ["O", "3e", 0.5, 0, 0], ["O", "6i", 0.1706, 0.8294, 0.6763]], "relaxed_in": "r²SCAN", "starting_structure": "a calculated one from the Open Quantum Materials Database"}, "values": {"electron_mass_mₑ": 0.27, "electron_masses_by_direction_mₑ": {"in the ab plane": 0.26, "along c": 0.32}, "electron_density_of_states_mass_mₑ": 0.27, "effective_density_of_conduction_states_at_300_K_per_cm3": 3.5e+18, "conduction_bottom_at": "Γ", "distance_to_the_next_conduction_band_eV": 4.07, "hole_mass_mₑ": 2.1, "hole_masses_by_direction_mₑ": {"in the ab plane": 1.9, "along c": 2.5}, "hole_density_of_states_mass_mₑ": 5.7, "effective_density_of_valence_states_at_300_K_per_cm3": 3.4e+20, "valence_top_at": "A", "distance_to_the_next_valence_band_eV": 0.0}, "ground_state": {"method": "r²SCAN", "program": "dft", "energy_above_hull_meV_per_atom": 7, "magnetic_order": "none"}, "notes_on_the_results": {"notes": ["The remaining notes are on the crystal's structure and ground state.", "The crystal lies 7 meV per atom above another structure of this formula, a measured one (COD 4000604) in space group P6_3/mmc."]}, "run_times": {"this_property": ["r²SCAN single point with band energies, 2 runs (15 atoms, 4×4×4 k-mesh): 12 s (bands at 38 k-points) and 16 s (bands at 53 k-points) on 4 vCPUs (AMD EPYC).", "r²SCAN single point with band energies, 4 runs (15 atoms, 4×4×4 k-mesh): from 13 s to 31 s (both of those: bands at 320 k-points) on 16 vCPUs (AMD EPYC), summing to 75 s.", "BoltzTraP2, band interpolation and Boltzmann transport (15 atoms, 7 bands, 540 irreducible k-points): 17 s on 4 vCPUs (AMD EPYC).", "Together these used 23 vCPU-minutes."]}}